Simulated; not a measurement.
{"film": "amorphous Ga–Zn oxide (Ga:Zn = 1:1)", "defect": "an oxygen vacancy", "method": "Plane-wave PAW DFT in VASP 6.6.1, with the potentials In_d, Ga_d_GW, Zn, O and H, at 450 eV, in a periodic amorphous cell of about 72 metal atoms, made self-consistent at the one k-point (¼, ¼, ¼). Each run begins with a rough one in PBEsol, which in a charged cell gives a BRMIX warning, as it starts from neutral atoms. Every run is a single point at a structure that r²SCAN relaxed in our DFT code, in a cell that a learned potential had quenched. A defect's structure is a minimum from a search about one site. It needn't be the lowest there, nor its charge the stable one. The cell has one defect for about 100 O, and a uniform background cancels any charge. Its O are matched to the perfect film's by the least movement, which also names any vacant site, and a distance from the defect is from the nearest of that site and its H. r²SCAN and LAK are meta-GGAs, and HSE06 is a screened hybrid. A quadrupole coupling, as NMR sees it, is C_Q = eQV_zz/h, where V_zz is the largest principal value in size of the electric field gradient at the nucleus, with the atoms at rest and no spin. η is that tensor's asymmetry, from 0 to 1, and near 1 the sign of C_Q means little. Q is 2.85783 for ²H, −25.58 for ¹⁷O, 772 for ¹¹⁵In, 107 for ⁷¹Ga and 122 for ⁶⁷Zn, in mb (Pyykkö, Mol. Phys. 116, 1328, 2018), the last good to 8%. The cores are frozen, so their polarisation is left out. The atoms described are any H, any hydroxyl's O, the nearest metal to any H on metal and, where electrons are trapped, the nearby metal or pair of metals whose spheres gain most s electrons in r²SCAN. Beside an H, those must also match the metals that hold the electrons in our DFT code. If that leaves no O or no metal, the most changed one is added, which is that within 4 Å whose 1s level the defect moves most, up or down. In, Ga and Zn count as bonded to O within 2.65, 2.35 and 2.5 Å, and to H within 2.45, 2.2 and 2.25, and H to O within 1.3.", "film's_making": "The film is modelled by 8 cubic, periodic and stoichiometric cells of 162 atoms, with no surface and no hydrogen of their own. A learned potential cooled each from a melt, at 10 K/ps from 1,900 to 700 K, at no pressure. r²SCAN relaxed the cells to zero pressure, though a cube keeps a shear stress of about 1 GPa, and aged them: it put a vacancy (neutral, and +2) or a proton at each O, or a hydride beside each metal atom, relaxed, undid that and relaxed again, and kept any form that was over 0.04 eV lower with no O–O or metal–metal bond. A wider search can still find lower ones. A sputtered or ALD film isn't made so, and its structure may differ.", "known_errors": "Against PySCF's r²SCAN with all electrons in 11 small molecules, the gradients at In, Ga and Zn were on average 10 to 12% too small with the usual potentials, and 2 to 4% with semicore ones, which free the next s and p shells. With either they were about 4% too small at O, and 3% too large at H. In four cells of amorphous InGaZnO₄, semicore potentials raised In's by 10%, Ga's by 9% and Zn's by 4%. No value here is corrected for that. In five defects' cells with the usual potentials, a cutoff of 600 eV or four k-points moved an element's in r²SCAN by under 1% on average. No larger cell was tried, and no second code has repeated a film.", "lab_check": "Against seven measured couplings of Zn, Ga and O in crystalline oxides and hydroxides, r²SCAN's median miss was 20%, which misses our bar of 15%, LAK's 20% and HSE06's 18%. r²SCAN's were 20 to 26% too small at three Ga, 43% at the one Zn, and up to 17% too large at three O. With semicore potentials, which we tried afterwards, its median miss was 18%. We found none at In or H, or in a film.", "series": "Quadrupole couplings: oxygen vacancies in amorphous Ga–Zn oxide (Ga:Zn = 1:1)", "cell": {"name": "cell 4, site 148", "atoms_with_no_defect": "Ga36 Zn36 O90", "side_Å": 12.64, "film's_density_g/cm³": 5.17}, "charge": "0", "metals_about_the_vacant_site_in_the_perfect_film": "Ga2Zn2", "atoms_within_4_Å_of_the_defect_or_described_below,_by_their_numbers_in_this_cell,_xyz_in_Å": "the vacant site: 0.00 0.00 0.00; Ga 10: -1.19 0.19 0.17; Ga 21: 0.56 -0.66 -1.38; O 154: -0.32 1.21 1.61; Zn 51: 1.63 1.04 1.34; Zn 71: 0.77 -1.84 1.41; O 108: 1.15 -2.26 -0.43; O 115: -2.24 -1.54 0.57; O 88: -2.74 0.77 -0.64; O 145: 2.41 -0.78 1.51; O 98: 1.73 0.44 -2.45; O 138: 2.26 2.18 -0.16; O 114: -0.27 -1.23 -2.97; Zn 45: 1.44 2.43 -1.93; O 150: -0.23 -1.95 2.93; Zn 57: -2.09 -1.44 2.58; O 91: -2.58 0.48 2.68; Zn 60: 3.24 -2.00 0.13; Ga 4: -1.41 1.95 2.97; O 81: -0.36 2.94 -2.43; Zn 41: -3.80 -0.81 -0.80", "nuclei": [{"nucleus": "¹⁷O of atom 91", "is": "the most changed O within 4 Å", "neighbours_(and_how_many_O_each_metal_has)": "Ga at 1.83 Å (4 O), Ga at 1.90 Å (4 O), Zn at 1.98 Å (4 O)", "from_the_defect_Å": 3.75, "in_the_perfect_film": "Ga at 1.85 Å (4 O), Ga at 1.96 Å (5 O), Zn at 2.03 Å (4 O)", "moved_from_there_Å": 0.55, "in_the_perfect_film_in_r²SCAN": {"C_Q_MHz": 3.3, "η": 0.4}, "C_Q_MHz": {"r²SCAN": 5.32, "LAK": 5.0, "HSE06": 5.49}, "η": {"r²SCAN": 0.07, "LAK": 0.06, "HSE06": 0.07}}, {"nucleus": "⁷¹Ga of atom 10", "is": "a metal with a share of the trapped electrons", "neighbours": "O at 1.85, 1.96 and 2.06 Å; nearest metal Ga at 2.49 Å", "from_the_defect_Å": 1.22, "in_the_perfect_film": "O at 1.89, 1.90, 1.94, 1.96 and 2.10 Å; nearest metal Ga at 2.91 Å", "moved_from_there_Å": 1.01, "s_electrons_gained_in_r²SCAN": 0.13, "in_the_perfect_film_in_r²SCAN": {"C_Q_MHz": -20.2, "η": 0.83}, "C_Q_MHz": {"r²SCAN": 23.7, "LAK": 24.5, "HSE06": 24.7}, "η": {"r²SCAN": 0.97, "LAK": 0.98, "HSE06": 0.98}}, {"nucleus": "⁷¹Ga of atom 21", "is": "a metal with a share of the trapped electrons", "neighbours": "O at 1.87, 1.93 and 1.95 Å; nearest metal Ga at 2.49 Å", "from_the_defect_Å": 1.63, "in_the_perfect_film": "O at 1.84, 1.85, 1.88 and 1.89 Å; nearest metal Zn at 2.84 Å", "moved_from_there_Å": 0.24, "s_electrons_gained_in_r²SCAN": 0.09, "in_the_perfect_film_in_r²SCAN": {"C_Q_MHz": 16.4, "η": 0.97}, "C_Q_MHz": {"r²SCAN": -18.3, "LAK": -19.3, "HSE06": -19.3}, "η": {"r²SCAN": 0.44, "LAK": 0.42, "HSE06": 0.43}}], "other_atoms_within_4_Å": {"columns": "the atom (and its neighbours), its distance from the defect in Å, C_Q in MHz in the perfect film in r²SCAN, the same here in r²SCAN, LAK and HSE06, and η here in r²SCAN", "rows": ["O 154 (Ga2Zn) 2.04 5.18 5.50 5.09 5.71 0.55", "Zn 51 (4 O, was 5 O) 2.35 13.7 16.1 16.4 16.1 0.18", "Zn 71 (3 O, was 4 O) 2.44 -27.6 51.4 51.9 52.2 0.61", "O 108 (GaZn3) 2.57 -3.26 -3.07 -3.01 -3.15 0.60", "O 115 (GaZn3, was Zn4) 2.78 -3.21 -4.88 -4.72 -5.01 0.59", "O 88 (Ga2Zn) 2.92 5.05 5.24 4.90 5.46 0.72", "O 145 (Zn4) 2.95 2.69 2.67 2.58 2.72 0.88", "O 98 (GaZn3) 3.03 -2.78 -2.57 -2.43 -2.67 0.31", "O 138 (Zn4) 3.14 -1.34 -1.52 -1.44 -1.56 0.13", "O 114 (Ga2Zn) 3.22 5.74 5.49 5.07 5.73 0.43", "Zn 45 (4 O) 3.42 23.3 21.2 21.4 21.3 0.61", "O 150 (GaZn2) 3.53 4.80 5.03 4.67 5.17 0.44", "Zn 57 (4 O) 3.62 16.4 12.3 12.5 12.7 0.95", "Zn 60 (6 O) 3.81 15.8 15.3 15.6 15.5 0.20", "Ga 4 (4 O) 3.83 29.3 25.9 26.2 26.8 0.62", "O 81 (Ga2Zn) 3.83 5.46 5.24 4.88 5.42 0.55", "Zn 41 (4 O) 3.96 13.5 28.9 29.5 29.4 0.69"]}, "run_times": ["r²SCAN ground state, with core levels and field gradients, in VASP, 2 runs (161 to 162 atoms): 352 to 491 s each on 16 vCPUs (AMD EPYC).", "LAK ground state, with core levels and field gradients, in VASP (161 atoms): 569 s on 16 vCPUs (AMD EPYC).", "HSE06 ground state, with core levels and field gradients, in VASP (161 atoms): 2,920 s on 16 vCPUs (Intel Xeon)."]}